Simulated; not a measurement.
{"material": "amorphous Si₇₅Ti₁₉Zn₆ oxide", "family": "silicate glasses and oxynitrides", "design": {"base": "Si", "second": "Zn", "second_percent": 6, "third": "Ti", "third_percent": 19, "fourth": null, "fourth_percent": 0, "nitrogen": 0}, "nominal_atomic_percent": {"O": 65.99, "Si": 25.51, "Ti": 6.46, "Zn": 2.04}, "method": "One cell of this glass, which learned potentials quenched from the melt and DFT then relaxed. One cell's values scatter about the glass's. Springs kept the hot anions from pairing. So fast a quench leaves more disorder than a real glass has, and the composition may really crystallise or unmix. VASP then calculated the cells in r²SCAN+rVV10 at one k-point, without spin. A cell counts as relaxed if no force is over 0.15 eV/Å. A learned potential proposes how the ions follow a strain or a field, and directions in which it slides are pinned. That can leave one cell's modulus a fifth too high. The moduli are Voigt's averages, an upper bound. Neighbours are counted within 1.32 times the cation's usual distance to its three nearest anions, and their means are over the cations. The mean bond length averages each kind of bond's median. The formation energy is from the elements' crystals and molecules, whose runs had their own cutoff and k-meshes, with no correction. The electrons' responses are plain r²SCAN's. The spectrum is of independent electrons on a finer mesh, with the empty bands raised by HSE06's shift. Tauc's line is fitted where α is 30,000 to 200,000 per cm, and no gap is given where it ends well below the cells' lowest transitions. The index is at 633 nm, from ε∞ in a finite field, with that spectrum's dispersion.", "check_against_measurements": {"summary": "Against measurements on dense films and bulk glasses of oxides and oxynitrides, this method's mean error, and its root-mean-square error in a change, were: density 1% low and 5% (45 cases); Young's modulus 18% low and 21% (29 cases); index 1% high and 3% (34 cases); dielectric constant κ 3% low and 37% (76 cases); Tauc gap 13% low and 23% (31 cases, and 1 with no value). Over amorphous materials of all sorts, they were 1% high and 2% for 50 bond lengths, and 1% high and 13% for 53 coordination numbers. No formation energy or thermal conductivity was compared.", "properties": {"density": {"bar": "met", "least_change_taken_as_resolved": "12%"}, "Young's modulus": {"bar": "missed, with an error in a change of 21% (23% among films), against a bar of 11% and 64% for predicting no change", "least_change_taken_as_resolved": "26%"}, "refractive index": {"bar": "missed, with an error in a change of 4.1% among films, against a bar of 3.5% and 19% for predicting no change", "least_change_taken_as_resolved": "7%"}, "dielectric constant κ": {"bar": "missed, with an error in a change of 37% (45% among films), against a bar of 15% and 90% for predicting no change", "least_change_taken_as_resolved": "57%"}, "Tauc gap": {"bar": "missed, with an error in a change of 23%, against a bar of 9% and 39% for predicting no change", "least_change_taken_as_resolved": "26%"}, "mean bond length": {"bar": "missed, with an error in a change of 2.7% among films, against a bar of 2% and 22% for predicting no change", "least_change_taken_as_resolved": "4%"}, "mean coordination number": {"bar": "missed, with an error in a change of 13% (15% among films), against a bar of 10% and 69% for predicting no change", "least_change_taken_as_resolved": "17%"}}}, "atoms_in_the_cell": {"O": 66, "Si": 26, "Ti": 6, "Zn": 2}, "density_g_per_cm3": 2.52, "youngs_modulus_gpa": 63.997, "mean_coordination": 4.059, "mean_bond_length_angstrom": 1.675, "formation_energy_ev_per_atom": -2.954, "static_dielectric_constant": 5.15, "refractive_index": 1.587, "tauc_gap_ev": 4.924, "bulk_modulus_gpa": 35.572, "shear_modulus_gpa": 26.662, "electronic_dielectric_constant": 2.469, "hse06_gap_between_levels_at_gamma_ev": 4.404, "failures": [], "structure_from_the_learned_potential": {"cubic_cell_side_angstrom": 11.395, "positions_angstrom": {"O": [[10.622, 1.564, 5.823], [7.177, 0.069, 5.286], [9.892, 9.179, 7.451], [6.639, 3.474, 1.372], [5.784, 4.595, 4.072], [5.423, 9.534, 6.114], [2.546, 2.503, 0.918], [7.101, 2.018, 9.226], [2.633, 1.55, 4.68], [0.922, 11.194, 0.328], [2.952, 8.627, 6.682], [0.17, 8.34, 5.476], [10.352, 4.068, 6.053], [3.684, 3.868, 5.488], [2.078, 4.647, 2.444], [3.254, 10.4, 4.839], [9.833, 8.005, 3.534], [4.861, 0.639, 9.649], [9.86, 10.575, 5.043], [6.223, 4.047, 7.717], [0.445, 10.921, 6.836], [7.845, 8.855, 5.392], [8.525, 2.62, 7.245], [3.82, 11.058, 7.371], [7.449, 7.722, 10.623], [0.843, 1.899, 10.269], [5.71, 2.188, 5.047], [6.043, 9.878, 3.621], [3.891, 5.321, 7.608], [9.791, 3.94, 11.137], [2.929, 9.571, 0.398], [2.356, 11.272, 9.497], [5.228, 3.141, 10.582], [4.765, 7.802, 10.852], [4.107, 2.894, 3.037], [9.73, 4.276, 2.379], [6.196, 5.572, 11.238], [7.041, 8.84, 1.495], [11.173, 10.884, 9.339], [11.36, 2.559, 1.271], [11.236, 6.559, 1.87], [0.774, 8.6, 8.264], [8.477, 5.776, 4.379], [0.887, 9.311, 2.091], [8.304, 4.454, 9.122], [2.552, 7.014, 0.712], [6.057, 6.246, 6.315], [5.874, 6.523, 8.842], [6.909, 1.284, 2.901], [10.027, 6.311, 9.979], [1.17, 4.456, 11.279], [4.471, 8.368, 2.021], [8.374, 6.573, 1.519], [2.292, 6.231, 5.674], [1.533, 4.07, 6.899], [6.216, 7.293, 3.507], [8.809, 2.018, 1.281], [4.208, 4.581, 1.084], [8.404, 2.425, 4.727], [0.101, 6.239, 7.23], [3.162, 2.046, 8.152], [0.746, 11.29, 4.246], [10.855, 4.133, 8.655], [6.521, 1.105, 0.259], [9.571, 8.73, 0.698], [2.595, 11.283, 2.463]], "Si": [[11.393, 4.616, 7.204], [8.128, 7.969, 0.68], [4.804, 3.364, 4.411], [3.224, 3.598, 1.911], [9.465, 2.694, 5.94], [9.779, 4.751, 9.742], [5.902, 1.691, 10.26], [2.864, 4.938, 6.41], [3.704, 8.173, 0.617], [2.359, 0.114, 4.065], [5.932, 8.617, 2.641], [1.129, 2.824, 0.173], [7.528, 3.287, 8.323], [7.077, 1.482, 4.501], [3.846, 9.891, 6.261], [11.147, 0.086, 5.474], [0.958, 0.267, 10.176], [9.887, 3.206, 1.17], [5.511, 5.514, 7.649], [1.875, 10.375, 1.337], [7.208, 1.945, 1.467], [6.639, 9.93, 5.134], [5.592, 4.193, 0.362], [6.05, 6.924, 10.375], [11.269, 9.943, 8.005], [3.557, 0.592, 8.669]], "Ti": [[9.413, 5.99, 2.854], [9.695, 8.884, 5.481], [1.406, 7.654, 6.521], [6.684, 6.031, 4.647], [10.77, 8.371, 2.037], [1.393, 5.728, 1.171]], "Zn": [[10.648, 7.386, 8.643], [2.703, 2.049, 6.41]]}}, "structure_relaxed_by_dft": {"cubic_cell_side_angstrom": 11.325, "positions_angstrom": {"O": [[10.556, 1.593, 5.783], [7.125, 0.057, 5.292], [9.728, 9.306, 7.295], [6.687, 3.439, 1.339], [5.814, 4.497, 3.97], [5.357, 9.458, 6.099], [2.581, 2.518, 0.84], [7.064, 1.983, 9.173], [2.684, 1.555, 4.692], [0.888, 11.132, 0.326], [2.885, 8.584, 6.716], [0.13, 8.287, 5.443], [10.278, 4.094, 6.015], [3.676, 3.9, 5.414], [2.072, 4.623, 2.411], [3.191, 10.303, 4.803], [9.745, 7.974, 3.491], [4.821, 0.596, 9.617], [9.802, 10.548, 4.892], [6.139, 4.02, 7.701], [0.442, 10.87, 6.754], [7.758, 8.773, 5.327], [8.446, 2.634, 7.18], [3.767, 11.036, 7.308], [7.444, 7.693, 10.521], [0.799, 1.91, 10.187], [5.653, 2.163, 5.078], [5.961, 9.819, 3.6], [3.817, 5.331, 7.551], [9.694, 3.706, 11.062], [2.915, 9.541, 0.352], [2.296, 11.206, 9.42], [5.202, 3.092, 10.548], [4.755, 7.763, 10.758], [4.084, 2.833, 2.997], [9.706, 4.229, 2.366], [6.206, 5.536, 11.124], [7.002, 8.79, 1.474], [11.028, 10.874, 9.264], [0.028, 2.497, 1.315], [11.164, 6.541, 1.878], [0.662, 8.583, 8.239], [8.466, 5.735, 4.37], [0.943, 9.271, 2.126], [8.252, 4.436, 9.081], [2.509, 6.977, 0.627], [5.98, 6.166, 6.212], [5.843, 6.518, 8.74], [6.79, 1.259, 2.914], [10.052, 6.152, 10.101], [1.105, 4.446, 11.2], [4.413, 8.31, 1.991], [8.34, 6.521, 1.49], [2.215, 6.205, 5.585], [1.528, 4.005, 6.822], [6.175, 7.221, 3.444], [8.799, 1.893, 1.404], [4.249, 4.586, 1.111], [8.336, 2.425, 4.674], [0.175, 6.178, 7.308], [3.158, 2.083, 8.16], [0.756, 11.311, 4.17], [10.797, 4.039, 8.62], [6.515, 1.049, 0.271], [9.553, 8.683, 0.676], [2.63, 11.272, 2.421]], "Si": [[0.008, 4.561, 7.183], [8.102, 7.928, 0.661], [4.78, 3.322, 4.368], [3.234, 3.587, 1.878], [9.394, 2.714, 5.884], [9.73, 4.62, 9.738], [5.875, 1.642, 10.217], [2.823, 4.931, 6.331], [3.671, 8.13, 0.572], [2.375, 0.144, 4.027], [5.877, 8.561, 2.609], [1.128, 2.815, 0.162], [7.46, 3.272, 8.283], [7.012, 1.465, 4.504], [3.783, 9.832, 6.24], [11.071, 0.12, 5.392], [0.902, 0.282, 10.103], [9.855, 3.092, 1.22], [5.444, 5.49, 7.576], [1.886, 10.343, 1.323], [7.185, 1.887, 1.49], [6.563, 9.86, 5.111], [5.613, 4.169, 0.362], [6.044, 6.897, 10.274], [11.104, 9.938, 7.924], [3.521, 0.602, 8.635]], "Ti": [[9.379, 5.946, 2.825], [9.59, 8.884, 5.438], [1.354, 7.608, 6.481], [6.664, 5.955, 4.567], [10.727, 8.365, 2.049], [1.36, 5.708, 1.159]], "Zn": [[10.88, 7.215, 8.911], [2.664, 2.07, 6.42]]}}, "run_times": ["melt and quench on the learned potential PET-MAD-S 1.6 (with VASP's single points, to correct its pressure), 6 runs (97 to 100 atoms): 5,844 to 6,441 s each on 4 vCPUs (AMD EPYC).", "r²SCAN+rVV10 relaxation in VASP, 6 runs (97 to 100 atoms): 551 to 1,264 s each on 16 vCPUs (AMD EPYC, Intel Xeon).", "r²SCAN response to a field in VASP, 4 runs (97 to 100 atoms): 991 to 2,124 s each on 16 vCPUs (AMD EPYC, Intel Xeon).", "r²SCAN+rVV10 force constants in VASP, 4 runs (97 to 100 atoms): 1,190 to 1,680 s each on 16 vCPUs (AMD EPYC).", "r²SCAN+rVV10 elastic constants in VASP, 6 runs (97 to 100 atoms): 1,952 to 2,850 s each on 16 vCPUs (AMD EPYC, Intel Xeon).", "HSE06 levels in VASP, 4 runs (97 to 100 atoms): 150 to 243 s each on 16 vCPUs (AMD EPYC, Intel Xeon).", "r²SCAN optical spectrum in VASP, 4 runs (97 to 100 atoms): 570 to 706 s each on 16 vCPUs (AMD EPYC, Intel Xeon).", "r²SCAN response to a field in VASP (again, by damped steps, as the Born charges had missed their sum rule), 3 runs (100 atoms): 1,941 to 2,427 s each on 16 vCPUs (AMD EPYC)."]}